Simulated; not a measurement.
{"series": "surface segregation, as the dopant changes (crystal: Si; face: (001)-2×1; cover: none; strain: strained by +3.0% in its plane)", "what_changes": "the dopant", "about": "These values are gathered from the members' own records, and the series may have further members that aren't given here. A pair of members is compared in the methods that have both. The methods disagree on it if two put it in opposite orders, each by more than any stated margin, and it's otherwise too close to tell if one is within that margin. Signs are counted likewise. A percentage is null where the mean size is within the margin. Agreement between methods doesn't show that they're right.", "quantities": [{"quantity": "the segregation energy from a deep layer to the lowest site in the outermost layer of the atoms that it replaces, with any cover left in place, in eV", "methods_and_checks": ["Plane-wave PAW DFT on slabs in VASP 6.6.1, with no zero-point terms. The structures were relaxed with r²SCAN+rVV10, and any other method is a single point on those. This sort of step missed our check against measurements. Against 6 measured segregation enthalpies on Si(001) and Ge(001), r²SCAN+rVV10 was off by 0.29 eV on average (53% of their mean size), and too low in 4. On the same structures the error was 0.30 eV (53%) in HSE06-D3(BJ), 0.26 eV (47%) in rev-vdW-DF2, 0.28 eV (51%) in RPBE. Of 9 differences over 0.3 eV between those cases, r²SCAN+rVV10 had the right sign in 8, and was off by 0.39 eV (72%) on average. The references are all one laboratory's, from growth that may not have reached equilibrium, and no compound was checked. These checks, and any counts of repeated searches, are from calculations in our DFT code, another code. On our DFT code's structures for 81 cases, VASP's barriers and energies differed from that code's by a mean 0.016 eV in r²SCAN+rVV10 (1.4% of their mean size), by 0.009 eV or less in HSE06-D3(BJ) and RPBE (under 1%), and by 0.031 eV in rev-vdW-DF2 (3%). In the 38 quickest of 64 cases that were repeated whole, r²SCAN+rVV10's values differed by a median 0.013 eV (1%). But three of those searches ended with another path or site, and had values up to fourfold, or 1.5 eV, apart. RPBE has no dispersion term, so can put a state that dispersion binds, as it does a large adsorbed molecule, far too high. The methods' agreement is therefore also counted without it. "], "members": [{"member": "As", "note": "Its own record lists a doubt. In one of its states a bare dimer is flat, and the methods disagree on what that costs. Its deep reference's carrier is trapped far from the dopant, so the value depends on that depth.", "r²SCAN+rVV10": -1.26, "rev-vdW-DF2": -1.15, "RPBE": -1.18}, {"member": "C", "note": "Its own record lists a doubt. In one of its states a bare dimer is flat, and the methods disagree on what that costs.", "r²SCAN+rVV10": -1.24, "HSE06-D3(BJ)": -1.12, "rev-vdW-DF2": -1.03, "RPBE": -1.11}, {"member": "P", "note": "Its own record lists a doubt. In one of its states a bare dimer is flat, and the methods disagree on what that costs. Its deep reference's carrier is trapped far from the dopant, so the value depends on that depth.", "r²SCAN+rVV10": -1.12, "rev-vdW-DF2": -0.9, "RPBE": -0.96}], "agreement": {"margin": 0.03, "all methods but RPBE": {"on_each_member's_sign": {"agree": 3, "disagree": 0}, "on_each_pair's_order": {"agree": 2, "disagree": 0, "too_close_to_tell": 1}}, "all methods": {"on_each_member's_sign": {"agree": 3, "disagree": 0}, "on_each_pair's_order": {"agree": 2, "disagree": 0, "too_close_to_tell": 1}}, "rev-vdW-DF2 against r²SCAN+rVV10": {"on_each_member's_sign": {"agree": 3, "disagree": 0}, "on_each_pair's_order": {"agree": 2, "disagree": 0, "too_close_to_tell": 1}, "mean_difference": 0.18, "mean_absolute_difference_as_percent_of_the_mean_size": 14.9, "mean_absolute_difference_in_changes_between_members_as_percent_of_their_mean_size": 78.6}, "RPBE against r²SCAN+rVV10": {"on_each_member's_sign": {"agree": 3, "disagree": 0}, "on_each_pair's_order": {"agree": 2, "disagree": 0, "too_close_to_tell": 1}, "mean_difference": 0.123, "mean_absolute_difference_as_percent_of_the_mean_size": 10.2, "mean_absolute_difference_in_changes_between_members_as_percent_of_their_mean_size": 57.1}}}, {"quantity": "the segregation energy from a deep layer to the lowest site in the second outermost layer of the atoms that it replaces, with any cover left in place, in eV", "methods_and_checks": ["Plane-wave PAW DFT on slabs in VASP 6.6.1, with no zero-point terms. The structures were relaxed with r²SCAN+rVV10, and any other method is a single point on those. This sort of step missed our check against measurements. Against 6 measured segregation enthalpies on Si(001) and Ge(001), r²SCAN+rVV10 was off by 0.29 eV on average (53% of their mean size), and too low in 4. On the same structures the error was 0.30 eV (53%) in HSE06-D3(BJ), 0.26 eV (47%) in rev-vdW-DF2, 0.28 eV (51%) in RPBE. Of 9 differences over 0.3 eV between those cases, r²SCAN+rVV10 had the right sign in 8, and was off by 0.39 eV (72%) on average. The references are all one laboratory's, from growth that may not have reached equilibrium, and no compound was checked. These checks, and any counts of repeated searches, are from calculations in our DFT code, another code. On our DFT code's structures for 81 cases, VASP's barriers and energies differed from that code's by a mean 0.016 eV in r²SCAN+rVV10 (1.4% of their mean size), by 0.009 eV or less in HSE06-D3(BJ) and RPBE (under 1%), and by 0.031 eV in rev-vdW-DF2 (3%). In the 38 quickest of 64 cases that were repeated whole, r²SCAN+rVV10's values differed by a median 0.013 eV (1%). But three of those searches ended with another path or site, and had values up to fourfold, or 1.5 eV, apart. RPBE has no dispersion term, so can put a state that dispersion binds, as it does a large adsorbed molecule, far too high. The methods' agreement is therefore also counted without it. "], "members": [{"member": "As", "note": "Its own record lists a doubt. In one of its states a bare dimer is flat, and the methods disagree on what that costs. Its deep reference's carrier is trapped far from the dopant, so the value depends on that depth.", "rev-vdW-DF2": -0.36}, {"member": "C", "note": "Its own record lists a doubt. In one of its states a bare dimer is flat, and the methods disagree on what that costs.", "r²SCAN+rVV10": -0.61, "HSE06-D3(BJ)": -0.48, "rev-vdW-DF2": -0.53, "RPBE": -0.58}, {"member": "P", "note": "Its own record lists a doubt. In one of its states a bare dimer is flat, and the methods disagree on what that costs. Its deep reference's carrier is trapped far from the dopant, so the value depends on that depth.", "rev-vdW-DF2": -0.36, "RPBE": -0.39}]}]}